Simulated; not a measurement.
{"formula": "AlP", "space_group": "P6_3/mmc", "property": "optical response and colour of a metal", "method": {"name": "r²SCAN", "program": "dft", "known_error": "In our tests on 21 metals, its reflectance near 633 nm missed the measured one by 4 percentage points in the median, but by 19 to 28 in copper, TiN and AuAl₂, and in an earlier test by 38 in VN."}, "notes": ["The spectrum is that of independent particles, without local fields or spin–orbit coupling. The free electrons' damping isn't calculated, but taken as 0.1 eV. The transitions between bands are smeared by 0.1 eV, and their lifetimes, which would smooth peaks and dips, are left out.", "A reflectance is a flat surface's at normal incidence, and the colour is that of its mirror reflection in daylight. They and ε are means over polarisations. The film is free-standing and has that mean ε, and the sunlight is AM1.5G. The sphere is far smaller than the wavelength, and a value for a range is a mean over photon energy. The dip is the lowest clear local minimum from 390 to 750 nm, and its place is only rough.", "The lowest plasmon is taken as the first energy at which ε₁ rises through zero with an ε₂ under 2, or under 5 if that zero is sharp."], "structure": {"cell": {"a": 3.598, "c": 5.705}, "sites": [["Al", "2a", 0, 0, 0], ["P", "2c", "1/3", "2/3", 0.25]], "relaxed_in": "r²SCAN", "starting_structure": "a calculated one from the Materials Cloud three-dimensional crystals database, as copied in the data set Massive Atomic Diversity"}, "values": {"unscreened_plasma_energy_of_free_electrons_eV": 3.12, "least_unscreened_plasma_energy_over_polarisations_eV": 2.77, "polarisation_of_plasmon_and_onset": "along c", "lowest_plasmon_eV": null, "interband_onset_eV": null, "reflectance_percent": {"450 nm": 49, "550 nm": 46, "633 nm": 43, "650 nm": 42}, "permittivity_at_633_nm": {"ε1": 22, "ε2": 4.7}, "dip_in_reflectance": {"wavelength_nm": 400, "reflectance_percent": 42}, "interband_ε2": {"0.5 eV": 2.1, "0.75 eV": 1.2, "1 eV": 1.3, "1.25 eV": 0.82, "1.5 eV": 0.43, "2 eV": 5.1, "3 eV": 14, "5 eV": 23}, "colour_CIELAB": {"L*": 74, "a*": -4, "b*": -3, "C*": 5}, "sunlight_absorbed_by_an_opaque_piece_percent": 60, "daylight_through_a_10_nm_film_percent": 28, "width_of_hyperbolic_range_eV": 0.01, "absorption_of_a_small_sphere_in_water_um2_per_um3": {"400 to 700 nm": 5.1, "700 to 1350 nm": 1.1}, "mean_interband_ε2_from_800_to_2500_nm": 1.1}, "ground_state": {"method": "r²SCAN", "program": "dft", "energy_above_hull_meV_per_atom": 309, "magnetic_order": "none"}, "notes_on_the_results": {"notes": ["The free electrons' plasma energy is 3.12 eV (2.8 across c and 3.7 along c). The plasmon is given for light polarised along c, where the crystal conducts best. That polarisation's ε₁ first rises through zero at 0.88 eV, but with an ε₂ of 4.6 that is too damped to count as a plasmon. With such a loss a zero counts only if its width is under a fifth of its energy, and this one's width is 0.19 eV, which depends on the assumed damping. That polarisation has no plasmon up to 15 eV. By axis, the lowest plasmons are: 0.71 eV across c and none under 8 eV (a zero at 0.88 eV is too damped) along c.", "Up to 8 eV, the mean ε₂ of the transitions between bands has local peaks of 28 at 2.6 eV and 29 at 4.6 eV. For light polarised along c, the ε₂ of the transitions between bands is already over 1 at 0.3 eV, the lowest energy that is looked at, so no onset is given. But it falls under 1 higher up. Counting only energies below 5 eV, it stays there longest from 1.54 eV, and that stretch ends at 2.24 eV.", "At 633 nm, depending on the polarisation, it reflects 44% across c and 42% along c, a contrast of 2 points.", "Between 0.5 and 5 eV, a small sphere of it in water absorbs with its most prominent peak at 0.65 eV, where its cross-section for each volume is 15 μm² per μm³ and ε is −2.9 + 3.2i for the polarisation that absorbs most. By 5 eV that cross-section has risen further, to 23. The sphere's plasmon needs ε₁ near −3.5 and a small ε₂.", "From 4.46 eV to 4.76 eV, ε₁ is negative for one polarisation and positive for another, and that is the widest of several such stretches. But to count as hyperbolic it has to be larger in size than ε₂ in both, and no such range is 0.05 eV wide. Within that stretch it comes nearest at 4.63 eV, where ε is 4.7 + 31i across c and −4.0 + 25i along c.", "The remaining notes are on the crystal's structure and ground state.", "The crystal lies 309 meV per atom above another structure of this formula, a measured one (COD 9008831) in space group F-43m."]}, "run_times": {"this_property": ["r²SCAN single point with independent-particle optics (4 atoms, 1,152 k-points, 20 empty bands): 69 s on 4 vCPUs (AMD EPYC)."]}}